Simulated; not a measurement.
{"property": "capture of carriers at a defect's level", "host": "silicon", "formula": "Si", "space_group": "Fd-3m", "defect": "Pt on a site of Si next to S on a site of Si", "symbol": "Pt_Si–S_Si", "level": "(+1/0)", "series": ["Capture at the levels of Pt_Si–S_Si in silicon", "Capture at the (+1/0) level of Pt_Si in silicon, alone and with a neighbouring defect", "Capture at the (+1/0) level of S_Si in silicon, alone and with a neighbouring defect"], "method": "Every value is calculated by DFT, and not measured, in our plane-wave PAW DFT code. Each is under its method's name: the screened hybrid HSE06; DD-r²SCAN, which is r²SCAN with a share of 1/ε∞ = 0.089 of unscreened exact exchange; the middle-range hybrid HISS; or plain r²SCAN, whose gap is too narrow. The cell has 216 sites, on r²SCAN's lattice, with a shifted 2×2×2 k-mesh and smooth cutoffs centred on 330 eV (HSE06 and HISS) and 570 eV (DD-r²SCAN and r²SCAN). Each charge's start came from a search of many sites, shapes and spins in r²SCAN and HSE06, on an earlier build. HSE06 relaxed those starts. To find two states that a downhill path joins, one charge's structure is then given the other charge and relaxed. Each method relaxed both states at those spins, and followed each along the line through the minima, with closed shells kept unpolarised. Lower electronic states were searched for at both minima's structures, and not at the other points. The points take a looser SCF tolerance than the default, which moved a test's energy by under 0.2 meV. Where the carrier leaves its orbital on the defect, the difference of the two curves is extended as a straight line. Levels have Kumagai and Oba's correction (Phys. Rev. B 89, 195205), and count from that method's own band edges. Cross-sections follow Alkauskas, Yan and Van de Walle (Phys. Rev. B 90, 075202), on each method's anharmonic curves. All take HSE06's electron–phonon coupling with the bands within 26 meV of the edge, uncorrected for the cell's charge, and a point charge's Sommerfeld factor at HSE06's harmonic mean mass. That analysis is by our own code. There is no spin–orbit coupling, dispersion term, vibrational entropy or narrowing of the gap by vibrations.", "lab_check": {"result": "This kind missed most of the marks that were set before it was compared with measurements. Only its levels passed. The figures are HSE06's, mostly for Si, Ge and GaN, and no gate oxide or silicon nitride was checked.", "levels": "Passed in HSE06 and DD-r²SCAN, and missed in the other two. 55 of 57 were found, and missed by 0.13 eV on average (10% of the gap), and by up to 0.67. DD-r²SCAN's missed by 0.13, HISS's by 0.18 and r²SCAN's by 0.28. Differences within a host missed by 0.14 eV, which is 90% of their mean size, though those over 0.2 eV had the right sign in 93% of pairs. The only three in oxides (Ga₂O₃ and ZnO) were all about 0.4 eV too shallow (34 to 71% of their depth). HSE06's gaps of GaN and AlN are 8% too narrow, and the other hybrids' 5 to 16% too wide. Oxides' gaps may be further off.", "relaxation_energies": "Missed. 20 were too large by 0.17 eV on average (53% of the measured mean), as an offset and not a factor, and the other hybrids' were larger still. In GaN about 0.07 eV of that comes from how the measured ones are defined. Changes within a host were good to 28%, and those over 0.1 eV had the right sign in 96% of pairs. Ten phonon energies were 37% too low, largely as they leave out the ions beyond the cell.", "light": "Missed. All 16 energies were too low, by 0.45 eV on average (17%; DD-r²SCAN's missed by 12% and HISS's by 11%) and by up to 1.3 in ZnO, though changes over 0.2 eV within a host all had the right sign. Ten widths in GaN were within 11% on average, but their order was unreliable.", "cross_sections": "Missed badly. 30 of 44 got a value. The 16 that release under three times their relaxation energy were off by a median factor of 10, and by up to 10⁵. The other 14 were off by a median factor of about 6,000, and by up to 10¹⁰ or more, nearly all too low, as were all 7 at attractive centres.", "barriers": "Missed. The cross-sections' own had a value for only 11, which missed by 0.02 eV on average, or as much as their size. Of the 16 classical barriers on the curves, 8 were under 0.1 eV, and the rest were 0.12 to 2.3 eV. So a high barrier or a small cross-section here doesn't show that the real capture is slow."}, "known_error": "A random sample, of 69 levels of 25 defects, was repeated in HSE06 in a cell about twice as large, at one k-point. In gaps over 2 eV the levels moved by 0.3% of the gap on average, the relaxation energies by 1.5% of their mean and the barriers by 5% of theirs. In narrower gaps those were 1.3%, 7% and 27%, the last mostly in a few cases. Cross-sections typically moved under twofold, but at worst by over 10⁵ (in Ge). By the later, fuller set of those repeats, about one in nine distances between the minima, and one in seven Huang–Rhys factors, moved by 10% or more. Searching 26 crossings in all coordinates changed their barriers by about 20% of their mean, and lowered 5 by over 0.1 eV. In a small cell, VASP's HSE06 repeated 172 sums of the two relaxation energies to 0.3% of their mean in the wider gaps, and to 0.5% in the narrower. In one more it ended in another electronic state, and was 55% higher. A barrier that rests on an extended curve is rough. Searching 61 defects again, with three times the random moves, found a lower state at 7 of their 183 stable charges (4%).", "definitions": "Q is the mass-weighted distance along the straight line from the higher charge's minimum (x = 0) to the lower's (x = 1). A charge's relaxation energy is its energy at the other's structure above its own minimum. Its phonon energy is from the cell's curvature along Q about that minimum, and its Huang–Rhys factor counts the phonons in its relaxation. A barrier on the curves is the least classical energy at which the two states meet, with the carrier at its band's edge. Tunnelling or a crossing off the line can make a real activation energy far lower, and a repulsive centre's field adds to it. Marcus's is (released − λ)²/4λ, for the mean relaxation energy λ, where the two are within twofold. A capture is inverted if it releases more than the final charge's relaxation energy. Light's energies are vertical ones, between the level and that band's edge. They're given where they lie in the gap and both charges keep the carrier on the defect, and don't show that it glows. A width is at half height, for a Gaussian. It takes one vibration along the line for all those in the cell, and so is narrower than they would give wherever soft and stiff ones both take part. A cross-section is for direct capture by many phonons alone, into one final structure, and is the coefficient over √(3kT/m), with the density-of-states mass. It leaves out capture through excited or hydrogen-like states, other vibrations, Auger capture and light, so a real one can be far larger. The carrier is taken to be in its band, though many oxides trap holes by themselves. A host's atom between the sites, with an empty site beside it, has sometimes just swung aside by about 1 Å, with its bonds whole. A small v is a vacancy.", "notes_with_values_in_HSE06_unless_they_name_another_method": ["Some of these results are doubtful; see the notes after them."], "band_gap_eV": {"HSE06": 1.14, "DD-r²SCAN": 1.15, "HISS": 1.42, "r²SCAN": 0.77}, "level_above_valence_band_eV": {"HSE06": 0.69, "DD-r²SCAN": 0.66, "HISS": 0.85, "r²SCAN": 0.48}, "distance_between_the_minima_u½Å": {"HSE06": 1.5, "DD-r²SCAN": 1.46, "HISS": 1.51, "r²SCAN": 1.33}, "longest_move_of_an_atom_Å": {"HSE06": 0.1, "DD-r²SCAN": 0.09, "HISS": 0.1, "r²SCAN": 0.09}, "states": [{"charge": 1, "net_spin_μB": 1, "structure_in_HSE06": "One S lies on a 4-fold site of Si, with 3 Si at 2.33 to 2.34 Å and 1 Pt at 2.45 Å. One Pt lies on a 4-fold site of Si, with 3 Si at 2.32 to 2.34 Å and 1 S at 2.45 Å. Those two atoms are 2.45 Å apart.", "relaxation_is_a_rough_one_from_an_extended_curve_in": "r²SCAN", "relaxation_energy_eV": {"HSE06": 0.12, "DD-r²SCAN": 0.12, "HISS": 0.14, "r²SCAN": 0.09}, "phonon_energy_meV": {"HSE06": 22, "DD-r²SCAN": 22, "HISS": 23, "r²SCAN": 21}, "Huang_Rhys_factor": {"HSE06": 5.7, "DD-r²SCAN": 5.5, "HISS": 6.2, "r²SCAN": 4.1}}, {"charge": 0, "net_spin_μB": 2, "structure_in_HSE06": "One S lies on a 4-fold site of Si, with 3 Si at 2.32 Å and 1 Pt at 2.42 Å. One Pt lies on a 4-fold site of Si, with 3 Si at 2.32 to 2.33 Å and 1 S at 2.42 Å. Those two atoms are 2.42 Å apart.", "relaxation_energy_eV": {"HSE06": 0.12, "DD-r²SCAN": 0.12, "HISS": 0.14, "r²SCAN": 0.1}, "phonon_energy_meV": {"HSE06": 21, "DD-r²SCAN": 21, "HISS": 22, "r²SCAN": 22}, "Huang_Rhys_factor": {"HSE06": 5.6, "DD-r²SCAN": 5.4, "HISS": 6.0, "r²SCAN": 4.4}}], "electron_capture": {"reaction": "Pt_Si–S_Si(+1) + e⁻ → Pt_Si–S_Si(0)", "centre": "attractive", "energy_released_eV": {"HSE06": 0.45, "DD-r²SCAN": 0.49, "HISS": 0.57, "r²SCAN": 0.29}, "barrier_rests_on_an_extended_curve_in": "HSE06, DD-r²SCAN, HISS and r²SCAN", "barrier_on_the_curves_eV": {"HSE06": "0.2 to 0.4, by where the extension begins", "DD-r²SCAN": "0.3 to 0.9, by where the extension begins", "HISS": 0.46, "r²SCAN": 0.1}, "Marcus's_barrier_eV": {"HSE06": 0.22, "DD-r²SCAN": 0.29, "HISS": 0.34, "r²SCAN": 0.11}, "emitted_light_eV": {"HSE06": 0.33, "DD-r²SCAN": 0.37, "HISS": 0.44, "r²SCAN": 0.19}, "its_width_at_0_K_eV": {"HSE06": 0.12, "DD-r²SCAN": 0.11, "HISS": 0.13, "r²SCAN": 0.1}, "absorbed_light_that_frees_the_carrier_eV": {"HSE06": 0.57, "DD-r²SCAN": 0.61, "HISS": 0.71}, "doubts_on_the_cross_section": "An attractive centre often captures much faster through its hydrogen-like states.", "direct_multiphonon_cross_section_at_300_K_cm²": {"HISS": 1e-18, "r²SCAN": 3.2e-15}, "in_HSE06": {"coupling_eV_per_u½Å": 0.026, "coupling_taken_at": "Pt_Si–S_Si(+1)", "Sommerfeld_factor_at_300_K": 7.4}}, "hole_capture": {"reaction": "Pt_Si–S_Si(0) + h⁺ → Pt_Si–S_Si(+1)", "centre": "neutral", "energy_released_eV": {"HSE06": 0.69, "DD-r²SCAN": 0.66, "HISS": 0.85, "r²SCAN": 0.48}, "barrier_rests_on_an_extended_curve_in": "HSE06, DD-r²SCAN and HISS", "barrier_on_the_curves_eV": {"HSE06": 0.65, "DD-r²SCAN": 0.6, "HISS": 0.87, "r²SCAN": "not found, as the level stops moving"}, "Marcus's_barrier_eV": {"HSE06": 0.67, "DD-r²SCAN": 0.62, "HISS": 0.91, "r²SCAN": 0.42}, "emitted_light_eV": {"HSE06": 0.57, "DD-r²SCAN": 0.54, "HISS": 0.71}, "its_width_at_0_K_eV": {"DD-r²SCAN": 0.12, "HISS": 0.13}, "absorbed_light_that_frees_the_carrier_eV": {"HSE06": 0.81, "DD-r²SCAN": 0.77, "HISS": 0.98, "r²SCAN": 0.58}, "doubts_on_the_cross_section": "In HSE06 the capture releases over three times its relaxation energy, where one vibration gives far too little, and other routes usually take over.", "direct_multiphonon_cross_section_at_300_K_cm²": {"HSE06": 4.1e-22, "DD-r²SCAN": 1.3e-21, "HISS": 2.3e-24}, "its_range_among_the_hybrids_in_decades": 2.8, "in_HSE06": {"coupling_eV_per_u½Å": 0.011, "coupling_taken_at": "Pt_Si–S_Si(+1)", "Sommerfeld_factor_at_300_K": 1.0, "coefficient_at_300_K_cm³_per_s": 6.3e-15, "cross_section_cm²": {"150 K": "under 1e-24", "450 K": 2e-20}, "its_activation_energy_near_300_K_eV": 0.25}}, "agreement_between_methods": {"the_level_lies": {"in the gap's upper half": "HSE06, DD-r²SCAN, HISS and r²SCAN"}, "the_electron's_capture_is": {"inverted": "HSE06, DD-r²SCAN, HISS and r²SCAN"}, "the_hole's_capture_is": {"inverted": "HSE06, DD-r²SCAN, HISS and r²SCAN"}, "range_of_λ_among_the_hybrids_as_percent_of_its_mean": 16}, "atoms_in_HSE06": {"orbital_that_takes_the_carrier": "By Löwdin's projections at x = 0.5 and one k-point, which can make like atoms differ, it has 25% on Si1 (mostly p), 18% on Pt1 (mostly d) and 10% on Si5 (mostly p), and 12% on the half of the atoms that is furthest from the defect.", "bonds_and_near_distances_that_change_most_Å_from_+1_to_0": ["Si7–Si5 2.398 → 2.359", "Si9–Si1 2.392 → 2.359", "S1–Pt1 2.452 → 2.421", "Si8–Si6 2.387 → 2.359", "Si9–Si11 2.389 → 2.364", "Si7–Si10 2.387 → 2.364"], "columns": "atom | place at x = 0, in Å from the defect's middle | move to x = 1, in Å | moments at x = 0 and 1, in μB", "nearest_atoms": ["S1 | 0.70 0.72 0.70 | -0.01 -0.01 -0.01 | 0.02 0.05", "Pt1 | -0.70 -0.72 -0.70 | 0.00 0.03 -0.01 | 0.25 0.51", "Si1 | -2.13 0.38 -2.16 | -0.01 0.07 0.02 | 0.03 0.17", "Si2 | 1.97 1.98 -0.79 | -0.02 -0.01 0.00 | 0.01 0.02", "Si3 | -0.79 1.98 1.97 | 0.00 -0.01 -0.02 | 0.01 0.02", "Si4 | 1.98 -0.77 1.98 | -0.02 0.00 -0.03 | 0.00 0.02", "Si5 | 0.43 -2.08 -2.23 | 0.01 -0.04 0.09 | 0.11 0.17", "Si6 | -2.22 -2.10 0.44 | 0.08 -0.02 -0.01 | 0.13 0.17", "Si7 | 1.82 -3.45 -0.85 | 0.03 -0.05 -0.01 | 0.01 0.05", "Si8 | -0.85 -3.46 1.84 | -0.01 -0.03 0.01 | 0.01 0.05", "Si9 | -3.49 1.83 -0.83 | -0.03 0.04 -0.03 | 0.02 0.05", "Si10 | 3.23 -4.84 -2.18 | 0.03 -0.03 0.01 | 0.01 0.03", "Si11 | -4.86 3.25 -2.17 | -0.03 0.03 0.00 | 0.00 0.03"]}, "curves_in_HSE06": {"columns": "x | Q in u½Å | the cell's energy in eV above its own minimum, of Pt_Si–S_Si(+1) | of Pt_Si–S_Si(0). Brackets mark a point that the curve leaves out, as one charge's electrons are changing their state there or before it, and a dash one that wasn't obtained.", "points": ["-4.65 | -6.97 | 2.583 | –", "-3.37 | -5.05 | 1.390 | –", "-2.19 | -3.28 | 0.596 | (0.959)", "-1.05 | -1.58 | 0.140 | (0.480)", "0.00 | 0.00 | 0.000 | 0.120", "0.25 | 0.37 | 0.008 | 0.068", "0.50 | 0.75 | 0.031 | 0.030", "0.75 | 1.12 | 0.070 | 0.007", "1.00 | 1.50 | (0.124) | 0.000", "2.07 | 3.11 | (0.234) | 0.142", "3.20 | 4.80 | – | 0.600", "4.37 | 6.55 | – | 1.395", "5.62 | 8.42 | – | 2.565"]}, "host_crystal": {"primitive_cell_Å": ["0.0000 2.7221 -2.7221", "-2.7221 -2.7221 0.0000", "0.0000 2.7221 2.7221"], "supercell_matrix": [[-3, -6, -3], [-3, 0, 3], [-3, 0, -3]], "nearest_image_Å": 16.3, "means_over_directions_in_HSE06": {"optical_permittivity": 11.22, "static_permittivity": 11.2}, "masses_of_one_band_and_valley_in_HSE06": {"electron": {"density_of_states": 0.32, "harmonic_mean": 0.26}, "hole": {"density_of_states": 0.57, "harmonic_mean": 0.22}}}, "notes_on_the_results": {"notes_with_values_in_HSE06_unless_they_name_another_method": ["Pt_Si–S_Si(0) has parallel spins that are shared among several atoms, which a hybrid's single determinant may favour too much.", "In the search for starts Pt_Si–S_Si(0) had another spin within 0.1 eV, so its spin is undecided.", "In HSE06 and DD-r²SCAN the range of the electron's barrier includes an extension from a point at which two orbitals seem to mix, which tends to be too high.", "In HSE06 the carrier changes its orbital on the defect between the minima. The curves keep to one orbital, so barriers beyond that change are less sure.", "In r²SCAN the level stops moving along the line before it reaches the valence band. An excited state, which an extended curve may follow, or other motions could still take it there, so this doesn't show that holes are captured slowly."]}, "run_times": ["HSE06 relaxation and search for lower electronic states in our DFT code, 3 runs (216 atoms): 38 to 51 s each on one H100.", "HSE06 in our DFT code: both charges' relaxations, the points of both curves, and the searches for lower electronic states (216 atoms): 502 s on one H100.", "HSE06 relaxation of the perfect supercell, and band edges in the primitive cell, in our DFT code (216 atoms): 14 s on one H100.", "HSE06 electron–phonon couplings with the band edges in our DFT code (216 atoms): 190 s on one H100.", "DD-r²SCAN in our DFT code: both charges' relaxations, the points of both curves, and the searches for lower electronic states (216 atoms): 1,583 s on one H100.", "DD-r²SCAN relaxation of the perfect supercell, and band edges in the primitive cell, in our DFT code (216 atoms): 26 s on one H200.", "HISS in our DFT code: both charges' relaxations, the points of both curves, and the searches for lower electronic states (216 atoms): 485 s on one H100.", "HISS relaxation of the perfect supercell, and band edges in the primitive cell, in our DFT code (216 atoms): 37 s on one H200.", "r²SCAN in our DFT code: both charges' relaxations, the points of both curves, and the searches for lower electronic states (216 atoms): 7,081 s on 32 vCPUs (AMD EPYC 9755).", "r²SCAN relaxation of the perfect supercell, and band edges in the primitive cell, in our DFT code (216 atoms): 57 s on 32 vCPUs (AMD EPYC)."]}